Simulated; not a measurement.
{"formula": "Ba2ZrWO6", "space_group": "I4/mmm", "property": "a calculation that gave no result", "of": {"calculation": "magnetocrystalline anisotropy", "settings": {"functional": "r2SCAN", "self-consistent": false}}, "method": {"name": "magnetocrystalline anisotropy, for the crystal as relaxed in r²SCAN+U (U = 3 eV on W)", "program": "dft"}, "notes": ["The remaining notes are on the crystal's structure and ground state.", "The gap in r²SCAN+U may be too narrow, but a U on Mo or W can also open a gap in a crystal that is really a metal.", "The magnetic orders were compared without spin–orbit coupling, which is strong on W, and can change which is lowest.", "r²SCAN+U can choose the wrong magnetic order, or give one to a crystal that really has none."], "caution": "The crystal's structure or ground state is in some doubt; see the notes after the results.", "structure": {"cell": {"a": 5.829, "c": 8.402}, "sites": [["Ba", "4d", 0, 0.5, 0.25], ["Zr", "2a", 0, 0, 0], ["W", "2b", 0, 0, 0.5], ["O", "4e", 0, 0, 0.249], ["O", "8h", 0.2551, 0.2551, 0]], "relaxed_in": "r²SCAN+U (U = 3 eV on W)", "starting_structure": "a calculated one from the Alexandria database"}, "ground_state": {"method": "r²SCAN+U", "program": "dft", "energy_above_hull_meV_per_atom": 32, "magnetic_order": "antiferromagnetic"}, "notes_on_the_results": {"notes": ["The anisotropy is not settled, since r²SCAN loses the gap that the crystal has in its ground state; and since the spins' response to spin–orbit coupling could not be solved in second variation. The finest k-mesh has 168 points, with a smearing of 0.1 eV.", "The remaining notes are on the crystal's structure and ground state.", "The lowest calculated mixture of competing phases rests on the fitted energy of W, with which that metal's compounds are usually off by 0.1 eV for each of its atoms, and seldom by over 0.3. Alloys and other metal-rich compounds of W are left out in r²SCAN+U, and one of them might lower the mixture."]}, "run_times": {"this_calculation": ["r²SCAN single point with force-theorem magnetic anisotropy, stopped by an error (20 atoms, 60 k-points, spin-polarised): 48 s on 16 vCPUs (AMD EPYC).", "r²SCAN single point, 2 runs (20 atoms, spin-polarised): 25 s (60 k-points) and 45 s (168 k-points) on 16 vCPUs (AMD EPYC).", "pymatgen, Ewald sums of magnetic dipoles: 1 s on 4 vCPUs (Intel Xeon).", "Together these used 32 vCPU-minutes."]}}